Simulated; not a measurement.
{"formula": "Ag2GeF8", "space_group": "C2/m", "property": "electronic permittivity and Born charges", "method": {"name": "HSE06 perturbation theory, with the ions held, on the structure from r²SCAN+rVV10, in its magnetic order", "program": "dft", "known_error": "In our tests of HSE06 on 15 magnetic insulators, beside four in which it gave no value or didn't finish, the electronic permittivity was typically 6% from the measured one, and no crystal's mean error was much over 10%, except in two compounds of Eu, whose values were 20 and 51% too high, but no tested crystal had a moment on a 4d or 5d metal."}, "notes": ["The indices and the reflectance, at normal incidence, hold well below the gap and above the vibrations, and the polarisability is by Clausius and Mossotti's relation. A single permittivity is a mean over directions, and the single index and the reflectance follow from the mean electronic permittivity. The principal indices are listed lowest first, and the birefringence is their spread.", "Tensors have x along a and y in the plane of a and b, and a Born tensor is that of the atom at its site's listed position, with a row for each direction of the field. An element's sites are numbered in the structure's order.", "The structure's stability wasn't tested in HSE06.", "The remaining notes are on the crystal's structure and ground state.", "Without a U, the gap in r²SCAN+rVV10 of a compound with moments on an open d shell can be several times too narrow.", "r²SCAN+rVV10 can choose the wrong magnetic order, or give one to a crystal that really has none."], "caution": "Some of these results are doubtful; see the notes after them.", "values": {"electronic_permittivity": 2.8, "refractive_index": 1.67, "principal_refractive_indices": [1.576, 1.618, 1.816], "birefringence": 0.24, "reflectance_below_the_gap": 0.063, "electronic_polarisability_Å3_per_formula_unit": 12.6, "electronic_permittivity_tensor": [[3.26, 0, -0.16], [0, 2.48, 0], [-0.16, 0, 2.66]], "born_charges_e": [{"site": "Ag", "mean": 2.38, "tensor": [[2.88, 0, -0.18], [0, 2.11, 0], [-0.2, 0, 2.14]]}, {"site": "Ge", "mean": 4.08, "tensor": [[4.46, 0, -1.17], [0, 4.09, 0], [0.1, 0, 3.69]]}, {"site": "F1", "mean": -1.22, "tensor": [[-2.2, 0, 0.66], [0, -0.58, 0], [0.4, 0, -0.86]]}, {"site": "F2", "mean": -1.01, "tensor": [[-1.11, 0, 0.19], [0, -0.52, 0], [0.14, 0, -1.4]]}, {"site": "F3", "mean": -1.1, "tensor": [[-0.9, -0.05, -0.04], [-0.32, -1.53, -0.33], [-0.2, -0.27, -0.86]]}]}, "structure": {"cell": {"a": 8.814, "b": 7.048, "c": 4.594, "beta": 98.37}, "sites": [["Ag", "4i", 0.3567, 0, 0.7258], ["Ge", "2a", 0, 0, 0], ["F", "4i", 0.1196, 0, 0.708], ["F", "4i", 0.4113, 0, 0.2449], ["F", "8j", 0.1223, 0.1776, 0.1894]], "relaxed_in": "r²SCAN+rVV10", "starting_structure": "a calculated one from the Alexandria database"}, "ground_state": {"method": "r²SCAN+rVV10", "program": "dft", "energy_above_hull_meV_per_atom": 39, "magnetic_order": "antiferromagnetic"}, "notes_on_the_results": {"notes": ["Where the gap without exact exchange is narrow or closed, as it is here, HSE06's electronic permittivity can be far off.", "The remaining notes are on the crystal's structure and ground state.", "The crystal's relaxation moved far from the starting structure.", "The crystal's strongest bonds, judged by their lengths, formed layers before its relaxation, and now form a three-dimensional network."]}, "run_times": {"this_property": ["HSE06 single point (22 atoms, 36 k-points, spin-polarised): 67 s on 16 vCPUs (Intel Xeon).", "HSE06 DFPT permittivity and Born charges with their ground state (22 atoms, 36 k-points, further k-points of its own for the field's response, spin-polarised): 18 min on 32 vCPUs (AMD EPYC).", "Together these used 9.9 vCPU-hours."]}}